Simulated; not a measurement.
{"formula": "La3PdC", "space_group": "C2/m", "property": "Bader charges", "method": {"name": "r²SCAN, with Bader's analysis of the density", "program": "our DFT code", "known_error": "In our tests on over 100 crystals, our DFT code's and VASP's mean charges of an element differed by 0.01 e in the median, and by about 0.3 e at most, in perchlorates, where our DFT code's match a calculation with all the electrons."}, "notes": ["Sites are numbered by element in the order of the structure's list, and are given only where an element's atoms differ by 0.05 e or more.", "A Bader charge is not an oxidation state: in a salt it's usually smaller, and in an alloy it also counts how the atoms share the space.", "Our own script averages the atoms' charges, and gives any maximum of the density on a bond between two like atoms of a non-metal or metalloid to those atoms.", "Electrons between the atoms, as in an electride, count as an atom's unless the density has a maximum there."], "values": {"mean_charges_e": {"La": 1.18, "Pd": -1.56, "C": -1.99}, "charges_of_unlike_sites_e": {"La1": 1.16, "La2": 1.31, "La3": 1.08}, "mean_basin_volumes_Å3": {"La": 27.6, "Pd": 31.1, "C": 19.0}}, "structure": {"cell": {"a": 14.433, "b": 3.86, "c": 9.555, "beta": 93.46}, "sites": [["La", "4i", 0.0482, 0, 0.1929], ["La", "4i", 0.2351, 0, 0.8179], ["La", "4i", 0.3563, 0, 0.4869], ["Pd", "4i", 0.4022, 0, 0.0485], ["C", "4i", 0.1996, 0, 0.3466]], "relaxed_in": "r²SCAN", "starting_structure": "a calculated one from the Alexandria database"}, "ground_state": {"method": "r²SCAN", "program": "our DFT code", "energy_above_hull_meV_per_atom": 52, "magnetic_order": "none"}, "run_times": {"this_property": ["Our DFT code, r²SCAN single point with Bader charges (10 atoms, 400 k-points): 19 s on 16 vCPUs (AMD EPYC)."]}}